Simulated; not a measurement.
{"formula": "GeAs4Te7", "space_group": "P-3m1", "property": "point defect", "of": {"defect": "Te vacancy", "site": ["Te", "2d", "1/3", "2/3", 0.6472]}, "method": {"name": "r²SCAN+rVV10 supercell at one k-point, searched from several starting structures in PBEsol, corrected for its size, and set against HSE06's band edges", "program": "VASP 6.6.1, with our DFT code for the band edges and the permittivity, and pydefect 0.10.1 for the correction", "known_error": "Seven anion vacancies' levels were 0.6 eV from measured ones on average; formation energies were 0.5 eV off for Schottky and Frenkel pairs, nearly all in halides, and a like calculation of neutral oxygen vacancies was 0.8 eV off."}, "notes": ["The remaining notes are on the crystal's structure and ground state.", "The ground state's two gaps alone don't show whether spin–orbit coupling has inverted the bands.", "With spin–orbit coupling a gap in r²SCAN+rVV10 is usually too narrow, unless the bands are inverted, so it needn't be nearer the real one than the gap without."], "caution": "Some of these results are doubtful; see the notes after them.", "values": {"host_band_gap_eV": 0.51, "stable_charges": [2, 0], "further_charges_may_be_stable": true, "transition_levels": [{"charges": "+2/0", "above_valence_band_eV": 0.18, "below_conduction_band_eV": 0.33}], "formation_energy_with_fermi_level_at_valence_band_top_eV": {"+2": 0.57, "0": 0.93}, "formation_energy_with_fermi_level_in_mid_gap_eV": 0.93, "growth_for_these_energies": {"favours_the_defect": "most", "chemical_potentials_from_elements_at_0_K_eV": {"Te": 0.0}, "in_equilibrium_with": ["the phases into which the crystal would decompose, in its place", "solid GeAs₂ from the Materials Project", "solid As₂Te₃ from the Materials Project"]}}, "structure": {"cell": {"a": 4.076, "c": 23.176}, "sites": [["Ge", "1a", 0, 0, 0], ["As", "2d", "1/3", "2/3", 0.1556], ["As", "2d", "1/3", "2/3", 0.421], ["Te", "1b", 0, 0, 0.5], ["Te", "2c", 0, 0, 0.223], ["Te", "2d", "1/3", "2/3", 0.6472], ["Te", "2d", "1/3", "2/3", 0.9247]], "relaxed_in": "r²SCAN+rVV10", "starting_structure": "a calculated one from the Materials Project"}, "ground_state": {"method": "r²SCAN+rVV10", "program": "our DFT code", "energy_above_hull_meV_per_atom": 21, "magnetic_order": "none"}, "notes_on_the_results": {"notes": ["Charges from +2 to 0 were calculated, in a supercell of 84 atoms whose images lie 10.8 Å apart. There, at one mean-value k-point, away from Γ, VASP relaxed nine defect structures with PBEsol, and then, with r²SCAN+rVV10, the best at each charge that the defect held. A relaxation stops, often at its first step in the second functional, once it is predicted to gain under 4 meV more in the first or 8 meV in the second, and that gain is counted. One that runs out of steps may have up to 50 meV left. The size correction (after Kumagai and Oba) uses a static permittivity taken as 46 to over 200 by axis. In our DFT code's perturbation theory with r²SCAN a polar vibration is imaginary, at 66i cm⁻¹, perhaps only for want of k-points, and that vibration is taken as real and very soft. That functional gives this crystal a direct gap of only 0.43 eV, so the permittivity is a rough one, from a coarse k-mesh that avoids the points of high symmetry. Of three sites it is on the one that is lowest at a charge of +2, by 0.30 and 0.31 eV in PBEsol. Its other charges were started only there, and on another site its levels may differ. Of the four sites that Te has, only three were calculated.", "Aligned by the mean electrostatic potential, HSE06's valence-band top lies 0.09 eV below r²SCAN+rVV10's, and its conduction-band bottom 0.10 eV above r²SCAN+rVV10's, whose gap is 0.32 eV with the supercell's settings. These values leave out spin–orbit coupling, which narrows the ground state's gap by 0.19 eV. Unless it is said below, a deep level stays put while those edges move, so its depth changes by that edge's shift.", "The level (+2/0) is where those two charges cross, but the charge +1 may be stable between them, since not every starting structure settled in the search for a distortion that traps its electron. The charge of 0 may not be stable at all, since the state at a charge of +1 may lie lower.", "At a charge of +2, its 3 nearest As (at first 2.84 Å away) move about 0.25 Å outwards. At a charge of 0, its 3 nearest As (at first 2.84 Å away) move by up to 0.2 Å outwards and 0.3 Å inwards.", "These energies put the crystal 21 meV per atom above its competing phases of other formulas, which is within the functional's error, so it is taken as level with them, which narrows the chemical potentials' range or fixes them.", "No run was made at a negative charge, since the search stops where PBEsol shows no level of the defect's own for more electrons, so such a state isn't ruled out. Not every starting structure settled in the search for a distortion that traps an electron at a charge of +2, so a lower state at a charge of +1 may have been missed.", "These further numbers aren't settled. A state at a charge of +1 isn't counted, since some of the charge is in a band. If it is counted, then by r²SCAN+rVV10's own states, at +2, +1 and 0, the metastable (+2/+1) lies 0.12 eV below the conduction-band bottom. A carrier in a wide orbital is counted from its band edge there, and moves with it from r²SCAN to HSE06. The energy of so spread a hole depends on the cell. At its one k-point, the perfect crystal's highest filled level lies 0.15 eV below the valence-band top.", "The remaining notes are on the crystal's structure and ground state.", "In r²SCAN+rVV10, a gap as narrow as this crystal's is often half the real one, or less."]}, "run_times": {"this_property": ["Our DFT code, r²SCAN single point, 2 runs (12 atoms): 7 s (36 k-points) and 11 s (144 k-points) on 4 vCPUs (AMD EPYC).", "Our DFT code, r²SCAN single point with band energies, 4 runs (12 atoms, 144 k-points): from 9 s (bands at 85 k-points) to 16 s (bands at 107 k-points) on 16 vCPUs (AMD EPYC), summing to 51 s.", "Our DFT code, r²SCAN single point with band energies, 2 runs (12 atoms): 12 s (144 k-points, bands at 29 k-points) and 12 s (98 k-points, bands at 4 k-points) on 4 vCPUs (AMD EPYC).", "Our DFT code, HSE06 single point with band energies (12 atoms, 98 k-points, bands at 7 k-points): 4.5 min on 16 vCPUs (AMD EPYC).", "Our DFT code, r²SCAN DFPT permittivity and Born charges with their ground state (12 atoms, 27 k-points): 3.0 min on 16 vCPUs (AMD EPYC).", "Our DFT code, r²SCAN DFPT Γ-point phonons with their ground state (12 atoms, 27 k-points): 8.7 min on 16 vCPUs (AMD EPYC).", "pydefect, finite-size charge corrections, 8 runs: 3 to 4 s each on 4 vCPUs, summing to 25 s.", "Its runs, timed or not, include those on the perfect crystal, and any on an element, but not those behind its hull of competing phases."]}}